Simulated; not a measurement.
{"formula": "CaCuF4", "space_group": "I4/mcm", "property": "phonon spectrum", "method": {"name": "harmonic phonons by finite displacements in r²SCAN", "program": "The DFT code for the forces and phonopy 4.13 for the interpolation, with our own scripts for the force constants and sums", "known_error": "In our tests of r²SCAN on magnetic insulators, mostly with a U, the highest optical frequency at Γ, without any longitudinal shift, was typically 1% from the measured one and at worst 35% (17 crystals), and the entropy, which lacks the spins' part, up to 22% too low (4)."}, "notes": ["The force constants are from frozen waves at 4 distinct wavevectors, on a superlattice that is at least 10 Å across.", "The LO–TO splitting is from Born charges and ε∞ found by perturbation theory with PBEsol+U, on the crystal as relaxed in PBEsol+U, with a U of 7 eV on Cu, so the longitudinal modes and the highest frequency are less sure than the rest.", "The optical frequencies at Γ are without the shift of the longitudinal modes.", "The sums over the modes are given whether or not the crystal survives to each temperature, and leave out anharmonicity, thermal expansion and the spins' part.", "An instability between the calculated wavevectors could be missed, as could a weak one to a uniform strain.", "The Debye temperature is that of a Debye spectrum with the same mean frequency, and can lie far from the usual one, which rests on the sound waves.", "The dispersion's lines are in the reciprocal axes of the conventional cell, and run from Γ up to the wave that doubles the primitive cell. A point with * is interpolated, which is least sure for the lowest branches, and can make a real mode imaginary. At ζ = 0 the longitudinal modes have their shift for that direction.", "Wavevectors q are in the reciprocal axes of the conventional cell.", "The remaining notes are on the crystal's structure and ground state.", "r²SCAN can choose the wrong magnetic order, or give one to a crystal that really has none."], "caution": "The crystal's structure or ground state is in some doubt; see the notes after the results.", "values": {"has_imaginary_modes": false, "highest_frequency_cm-1": 560, "optical_frequencies_at_gamma_cm-1": [104, 105, 105, 119, 119, 180, 187, 195, 195, 201, 207, 248, 248, 248, 249, 249, 255, 266, 266, 276, 277, 311, 323, 323, 342, 394, 394, 463, 470, 475, 475, 501, 509], "highest_longitudinal_frequency_at_gamma_cm-1": 560, "frequencies_at_zone_boundary_cm-1": {"q = (0, 0, 1)": [55, 55, 102, 102, 114, 114, 132, 155, 155, 167, 174, 199, 200, 208, 218, 218, 221, 248, 278, 291, 291, 294, 294, 296, 311, 311, 311, 346, 354, 354, 486, 497, 503, 503, 511, 558], "q = (1/2, 1/2, 0)": [84, 88, 105, 107, 125, 126, 127, 128, 134, 134, 179, 212, 223, 233, 233, 256, 257, 260, 261, 270, 272, 280, 296, 299, 314, 314, 316, 330, 348, 422, 468, 472, 490, 498, 505, 525], "q = (1/2, 0, 1/2)": [90, 90, 104, 104, 116, 116, 126, 126, 181, 181, 191, 191, 217, 217, 230, 230, 243, 243, 261, 261, 281, 281, 287, 287, 299, 299, 346, 346, 392, 392, 467, 467, 496, 496, 524, 524]}, "dispersion_cm-1": {"(ζ, 0, 0)": {"ζ = 0": [0, 0, 0, 104, 105, 105, 119, 130, 180, 187, 195, 201, 206, 207, 248, 248, 249, 249, 255, 266, 266, 266, 276, 277, 311, 323, 342, 392, 394, 394, 463, 470, 475, 501, 509, 534], "ζ = 1/2*": [80, 83, 101, 109, 111, 120, 133, 135, 169, 187, 192, 200, 202, 213, 224, 233, 239, 258, 260, 264, 272, 274, 287, 291, 296, 321, 328, 367, 374, 386, 465, 483, 496, 504, 517, 518], "ζ = 1": [55, 55, 102, 102, 114, 114, 132, 155, 155, 167, 174, 199, 200, 208, 218, 218, 221, 248, 278, 291, 291, 294, 294, 296, 311, 311, 311, 346, 354, 354, 486, 497, 503, 503, 511, 558]}, "(ζ, ζ, 0)": {"ζ = 0": [0, 0, 0, 104, 105, 105, 119, 130, 180, 187, 195, 201, 206, 207, 248, 248, 249, 249, 255, 266, 266, 266, 276, 277, 311, 323, 342, 392, 394, 394, 463, 470, 475, 501, 509, 534], "ζ = 1/4*": [63, 64, 99, 100, 105, 114, 129, 132, 168, 180, 187, 196, 204, 227, 232, 244, 245, 253, 255, 267, 272, 274, 279, 295, 303, 323, 330, 367, 373, 411, 467, 473, 484, 498, 502, 532], "ζ = 1/2": [84, 88, 105, 107, 125, 126, 127, 128, 134, 134, 179, 212, 223, 233, 233, 256, 257, 260, 261, 270, 272, 280, 296, 299, 314, 314, 316, 330, 348, 422, 468, 472, 490, 498, 505, 525]}, "(0, 0, ζ)": {"ζ = 0": [0, 0, 0, 104, 105, 105, 119, 119, 180, 195, 195, 201, 203, 207, 248, 248, 248, 249, 249, 255, 266, 266, 277, 311, 323, 323, 326, 342, 394, 394, 470, 475, 475, 501, 509, 560], "ζ = 1/2*": [42, 42, 99, 99, 105, 116, 116, 120, 174, 177, 177, 200, 207, 208, 226, 226, 238, 250, 270, 270, 279, 289, 289, 311, 311, 316, 316, 344, 372, 372, 475, 491, 491, 506, 506, 559], "ζ = 1": [55, 55, 102, 102, 114, 114, 132, 155, 155, 167, 174, 199, 200, 208, 218, 218, 221, 248, 278, 291, 291, 294, 294, 296, 311, 311, 311, 346, 354, 354, 486, 497, 503, 503, 511, 558]}}, "density_of_states": {"bin_width_cm-1": 40, "percent_of_modes": [0, 3, 13, 8, 8, 11, 15, 14, 6, 5, 1, 5, 9, 3]}, "mean_frequency_cm-1": 269, "mean_frequency_by_element_cm-1": {"Ca": 231, "Cu": 216, "F": 291}, "debye_temperature_of_the_mean_frequency_K": 515, "widest_gap_cm-1": 41, "branch_groups": [{"branches": 30, "range_cm-1": [0, 422], "kinetic_energy_percent": {"F": 64, "Ca": 20, "Cu": 16}}, {"branches": 6, "range_cm-1": [463, 560], "kinetic_energy_percent": {"F": 80, "Cu": 19}}], "zero_point_energy_meV_per_atom": 50.0, "vibrational_free_energy_meV_per_atom": {"50 K": 50, "100 K": 48, "200 K": 36, "298 K": 16, "600 K": -86, "1000 K": -279}, "vibrational_entropy_J_per_K_mol_atoms": {"50 K": 1.5, "100 K": 6.0, "200 K": 15.9, "298 K": 23.8, "600 K": 39.8, "1000 K": 52.2}, "isochoric_heat_capacity_J_per_K_mol_atoms": {"50 K": 3.5, "100 K": 10.2, "200 K": 18.1, "298 K": 21.3, "600 K": 23.9, "1000 K": 24.6}, "isochoric_specific_heat_at_298_K_J_per_g_K": 0.712, "mean_on_site_force_constant_N_per_m": {"Ca": 142, "Cu": 261, "F": 114}, "rms_displacement_along_one_axis_at_298_K_Å": {"Ca": 0.083, "Cu": 0.088, "F": 0.108}, "rms_displacement_along_one_axis_at_0_K_Å": {"Ca": 0.047, "Cu": 0.043, "F": 0.063}, "rms_displacement_by_axis_at_298_K_Å": {"Ca": {"c": 0.085, "perpendicular to c": 0.082}, "Cu": {"c": 0.078, "perpendicular to c": 0.093}, "F": {"c": 0.111, "perpendicular to c": 0.107}}}, "structure": {"cell": {"a": 5.388, "c": 10.293}, "sites": [["Ca", "4a", 0, 0, 0.25], ["Cu", "4d", 0, 0.5, 0], ["F", "16l", 0.1787, 0.6787, 0.1278]], "relaxed_in": "r²SCAN", "starting_structure": "a measured one from the Crystallography Open Database"}, "ground_state": {"method": "r²SCAN", "program": "dft", "energy_above_hull_meV_per_atom": 0, "magnetic_order": "antiferromagnetic"}, "notes_on_the_results": {"notes": ["The zone's boundary is listed only where a wave doubles the cell. The softest mode there has 80% of its kinetic energy on F and 20% on Ca. F moves furthest.", "The forces are those of its calculated antiferromagnetic order at 0 K.", "The remaining notes are on the crystal's structure and ground state.", "Without a U, the gap in r²SCAN of a compound with moments on an open d shell can be several times too narrow."]}, "run_times": {"this_property": ["r²SCAN single point, 28 runs (spin-polarised): from 13 s (24 atoms, 108 k-points) to 2.4 min (48 atoms, 54 k-points) on 16 vCPUs, summing to 21 min.", "PBEsol+U single point, 5 runs (24 atoms, spin-polarised): from 10 s (16 k-points, light settings) to 25 s (128 k-points) on 4 vCPUs (AMD EPYC), summing to 71 s.", "PBEsol+U search for the lowest filling of the orbitals, 2 runs (24 atoms, 8 k-points, spin-polarised, light settings): 6 to 15 s each on 4 vCPUs (AMD EPYC).", "PBEsol+U relaxation (24 atoms, 36 k-points, spin-polarised, 5 steps): 10 s on 16 vCPUs (AMD EPYC).", "PBEsol+U single point with band energies, 2 runs (24 atoms, 128 k-points, spin-polarised): 13 s (bands at 13 k-points) and 20 s (bands at 43 k-points) on 16 vCPUs (AMD EPYC).", "PBEsol+U DFPT permittivity and Born charges with their ground state (24 atoms, 36 k-points, spin-polarised): 85 s on 16 vCPUs (AMD EPYC).", "phonopy, phonon spectrum and thermal properties from given force constants (12 atoms): 4 s on 4 vCPUs (AMD EPYC).", "phonopy, phonon density of states from given force constants (12 atoms): 3 s on 4 vCPUs (AMD EPYC).", "phonopy, phonon dispersion from given force constants (12 atoms): 2 s on 4 vCPUs (AMD EPYC).", "Together these used 6.4 vCPU-hours."]}}